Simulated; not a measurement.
{"formula": "YRh3B", "space_group": "Pm-3m", "property": "surface energy and work function", "of": {"face": "(1 1 1)", "terminations": ["B, with YRh3 at 1.21 Å beneath it as cut", "YRh3, with B at 1.21 Å beneath it as cut"]}, "method": {"name": "r²SCAN on a slab", "program": "dft", "known_error": "In our r²SCAN tests on four faces of Fe and Ni, work functions were 0.25 to 1.0 eV too low, and Fe's mean surface energy matched measurement; other magnets' are untested."}, "notes": ["The slab was started in the crystal's magnetic order, and no other was tried at the face.", "The surface stress is rough: in our test on one face of a metal, it went from 0.8 to 1.9 N/m with the mesh and the thickness.", "The cut breaks 19.9 Rh–Rh (2.95 Å), 19.9 Y–Rh (2.95 Å) and 9.9 Rh–B (2.09 Å) bonds per nm², for the two new faces together.", "The slab's two sides differ, so its energy and stress are their means, and any pair of numbers is in the order of the terminations.", "The slab is bare and stoichiometric. A learned potential (PET-OMat) chose its cut and starting positions, from which r²SCAN relaxed it, with its middle held. A reconstruction may have been missed, and no other thickness was tried."], "caution": "The crystal's structure or ground state is in some doubt; see the notes after the results.", "values": {"mean_surface_energy_J_per_m2": 2.21, "work_function_eV": [4.69, 4.3], "mean_tensile_surface_stress_averaged_over_directions_N_per_m": 1.8, "outer_atoms_move_out_from_slab_middle_A": [{"B": -0.15}, {"Y": -0.03, "Rh": -0.12}]}, "structure": {"cell": {"a": 4.175}, "sites": [["Y", "1a", 0, 0, 0], ["Rh", "3c", 0, 0.5, 0.5], ["B", "1b", 0.5, 0.5, 0.5]], "relaxed_in": "r²SCAN", "starting_structure": "a measured one from the Crystallography Open Database", "slab": {"atoms": 25, "thickness_A": 12.1, "surface_cell": {"a": 5.9, "b": 5.9, "gamma": 60.0}}}, "ground_state": {"method": "r²SCAN", "program": "dft", "energy_above_hull_meV_per_atom": 0, "magnetic_order": "ferromagnetic", "kind_of_order_is_decided_in_this_method": false}, "notes_on_the_results": {"notes": ["Another cut of this face gives 2.22 J/m².", "The remaining notes are on the crystal's structure and ground state.", "The magnetic order is undecided, since the lowest states are too close to rank with confidence. DFT often gives a metal weak moments that the real one lacks, so this one's may not be real."]}, "run_times": {"this_property": ["The learned potential PET-OMat, first guess at the structure, which DFT may not use (5 atoms): 6 s on 4 vCPUs (Intel Xeon).", "The learned potential PET-OMat, screening and relaxations of candidate slabs, 3 runs (at most 96 atoms): from 30 s (1 face) to 1.9 min (7 faces) on 16 vCPUs, summing to 3.0 min.", "r²SCAN relaxation in a fixed cell, 6 runs (spin-polarised, cell with vacuum, 5 steps): from 24 s (15 atoms, 81 k-points) to 2.0 min (50 atoms, 28 k-points) on 16 vCPUs (AMD EPYC), summing to 7.8 min.", "r²SCAN single point, 5 runs (cell with vacuum): from 22 s (15 atoms, 169 k-points, spin-polarised) to 2.5 min (50 atoms, 60 k-points, spin-polarised) on 16 vCPUs (AMD EPYC), summing to 5.5 min.", "r²SCAN single point, 6 runs: from 17 s (5 atoms, 2,704 k-points, spin-polarised) to 5.2 min (10 atoms, 1,620 k-points, spin-polarised) on 4 vCPUs, summing to 9.8 min.", "Together these used 5.0 vCPU-hours.", "These runs were for 5 cuts of its faces together."]}}